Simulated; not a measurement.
{"formula": "PtAuSn2", "space_group": "P-3m1", "property": "relaxed structure and formation energy", "method": {"name": "r²SCAN", "program": "our DFT code", "known_error": "On alloys and other crystals with few anions or none in our tests, it missed measured formation enthalpies by 0.05 eV per atom and volumes by 1.5% on average. Its competing phases and elements may have used any of our builds. Put on one zero, their energies agreed within 0.13 meV per atom in nine of ten, but about one magnetic run in fifty ended in another state."}, "notes": ["A learned potential took the relaxation's first steps, and DFT finished it. No distortion of lower symmetry was looked for, except any that an order of spins or orbitals brings, so the crystal may be unstable against one.", "The values with spin–orbit coupling rest on a further run, with no atom moved. All the others leave it out. In our tests on six compounds, our DFT code and VASP differed by 0.01 eV per atom on average in the coupling's effect on the formation energy.", "The hull is built from a list of measured and predicted phases of these elements, in the same method. Most of those were relaxed by a learned potential and then loosely by DFT, which in a few left the potential's cell as it was.", "In our tests the cohesive energies of 22 transition metals missed by 0.4 eV per atom on average, and a compound carries its elements' errors in proportion.", "The states at the Fermi level are averaged over about 0.1 eV.", "The formation energy is relative to fcc Pt, fcc Au and grey Sn.", "Our list of phases has no other structure of this formula, so none was compared.", "r²SCAN puts grey tin, the reference for Sn, about 0.1 eV per atom too far below white tin, the metal (against the real difference in Mehl et al., arXiv:2010.07168). So a metal's formation energy can be about 0.1 eV too high for each Sn atom, as our fit to measured intermetallics also finds, with a wide scatter. That changes its energy above the hull only where elemental Sn is a competing phase."], "values": {"formation_energy_eV_per_atom": -0.357, "energy_above_hull_meV_per_atom": 12, "cohesive_energy_eV_per_atom": 4.26, "band_gap_eV": 0.0, "states_at_fermi_level_per_eV_per_atom": 0.45, "unenhanced_sommerfeld_coefficient_mJ_per_K2_per_mol_of_atoms": 1.06, "density_g_per_cm3": 12.16, "volume_Å3_per_atom": 21.49, "magnetic_order": "none", "formation_energy_with_spin_orbit_eV_per_atom": -0.346, "band_gap_with_spin_orbit_eV": 0.0, "states_at_fermi_level_with_spin_orbit_per_eV_per_atom": 0.45, "dimensions_of_bonding": 3, "is_polar": false, "nearest_neighbours_Å": {"Pt–Sn": 2.75, "Pt–Au": 2.77}, "neighbours": {"Pt": "6 Sn at 2.75 Å and 2 Au at 2.77 Å", "Au": "2 Pt at 2.77 Å and 6 Sn at 2.87 Å", "Sn": "3 Pt at 2.75 Å and 3 Au at 2.87 Å"}, "shortest_distances_of_other_pairs_Å": {"Sn–Sn": 3.52}, "lowest_mixture_of_other_formulas": [{"formula": "AuSn", "space_group": "P6_3/mmc", "share_of_atoms": 0.5, "formation_energy_eV_per_atom": -0.13, "structure_is_from": "the Materials Project"}, {"formula": "PtSn", "space_group": "P6_3/mmc", "share_of_atoms": 0.5, "formation_energy_eV_per_atom": -0.607, "structure_is_from": "the Materials Project"}], "energy_above_that_mixture_meV_per_atom": 12}, "structure": {"cell": {"a": 4.23, "c": 5.548}, "sites": [["Pt", "1a", 0, 0, 0], ["Au", "1b", 0, 0, 0.5], ["Sn", "2d", "1/3", "2/3", 0.2287]], "relaxed_in": "r²SCAN", "before_relaxation": {"source": "a calculated one from the Open Quantum Materials Database", "space_group": "P-3m1", "cell": {"a": 4.261, "c": 5.63}, "sites": [["Pt", "1a", 0, 0, 0], ["Au", "1b", 0, 0, 0.5], ["Sn", "2d", "1/3", "2/3", 0.229]]}}, "notes_on_the_results": {"notes": ["The relaxed crystal is itself among the listed phases, one built by analogy with a form of PdAuSn₂.", "No lower state came from starting with parallel or opposed spins."]}, "run_times": {"relaxation_and_ground_state": ["The learned potential PET-MAD, first guess at the structure, which DFT may not use (4 atoms): 10 s on 4 vCPUs (Intel Xeon).", "Our DFT code, r²SCAN single point, 8 runs: from 3 s (4 atoms, 486 k-points, light settings) to 13 s (8 atoms, 243 k-points, spin-polarised, light settings) on 4 vCPUs (AMD EPYC), summing to 61 s.", "Our DFT code, r²SCAN single point, 2 runs (8 atoms, 288 k-points, spin-polarised, light settings): 11 s each on 16 vCPUs (AMD EPYC).", "Our DFT code, r²SCAN relaxation (4 atoms, 525 k-points, 7 steps): 15 s on 4 vCPUs (AMD EPYC).", "Our DFT code, r²SCAN relaxation (4 atoms, 2,916 k-points, 5 steps): 16 s on 16 vCPUs (AMD EPYC).", "Our DFT code, r²SCAN single point with band energies (4 atoms, 486 k-points, bands at 304 k-points): 11 s on 4 vCPUs (AMD EPYC).", "Our DFT code, r²SCAN single point with density of states (4 atoms, 2,112 k-points): 20 s on 4 vCPUs (AMD EPYC).", "Our DFT code, r²SCAN+SOC single point with density of states (4 atoms, 2,112 k-points): 25 s on 16 vCPUs (AMD EPYC).", "Together these used 25 vCPU-minutes."]}}